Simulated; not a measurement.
{"formula": "AgAuIn2S4", "space_group": "I-42m", "property": "effective masses", "method": {"name": "r²SCAN+rVV10 without spin–orbit coupling or phonons, as the bare bands' conductivity masses, averaged over each edge's carriers at 300 K", "program": "The DFT code and BoltzTraP2 26.3.1"}, "notes": ["A carrier's mass is the harmonic mean over directions.", "The distance to the next band is the least at one k-point, among the states within 0.1 eV of the edge.", "A density-of-states mass gives the effective density of states at 300 K, and can lie under the conductivity mass where a band isn't parabolic.", "Spin–orbit coupling on its heavy atoms can change the masses markedly.", "Spin–orbit coupling splits a degenerate valence top, and can make the holes' density-of-states mass lighter.", "The remaining notes are on the crystal's structure and ground state.", "The ground state's two gaps alone don't show whether spin–orbit coupling has inverted the bands.", "r²SCAN+rVV10 puts Cu's and Ag's filled d levels too high, so such a compound's gap is typically 0.6 to 1.1 eV too narrow, and can close."], "caution": "Some of these results are doubtful; see the notes after them.", "structure": {"cell": {"a": 5.677, "c": 11.906}, "sites": [["Ag", "2a", 0, 0, 0], ["Au", "2b", 0, 0, 0.5], ["In", "4d", 0, 0.5, 0.25], ["S", "8i", 0.2477, 0.2477, 0.3729]], "relaxed_in": "r²SCAN+rVV10", "starting_structure": "a calculated one from the Alexandria database"}, "values": {"electron_mass_mₑ": 0.066, "electron_masses_by_direction_mₑ": {"in the ab plane": 0.053, "along c": 0.13}, "electron_density_of_states_mass_mₑ": 0.057, "effective_density_of_conduction_states_at_300_K_per_cm3": 3.5e+17, "conduction_bottom_at": "Γ", "distance_to_the_next_conduction_band_eV": 2.55, "hole_mass_mₑ": 0.79, "hole_masses_by_direction_mₑ": {"in the ab plane": 0.77, "along c": 0.85}, "hole_density_of_states_mass_mₑ": 1.5, "effective_density_of_valence_states_at_300_K_per_cm3": 4.5e+19, "valence_top_at": "Γ", "distance_to_the_next_valence_band_eV": 0.0}, "ground_state": {"method": "r²SCAN+rVV10", "program": "dft", "energy_above_hull_meV_per_atom": 94, "magnetic_order": "none"}, "notes_on_the_results": {"notes": ["Two bands meet at the valence top, to within 5 meV.", "The gap of these bands, 0.13 eV, is well under HSE06's with spin–orbit coupling, 0.69, so a light band's mass is probably too light."], "on_the_method": {"known_error": "These bands' gap is far from HSE06's, which our tests don't cover, and a light band's mass can then be off by a factor of two or more."}}, "run_times": {"this_property": ["r²SCAN+rVV10 single point with band energies (8 atoms, 147 k-points, bands at 38 k-points): 21 s on 4 vCPUs (AMD EPYC).", "r²SCAN+rVV10 single point with band energies, 5 runs (8 atoms, 147 k-points): from 12 s (bands at 147 k-points) to 26 s (bands at 320 k-points) on 16 vCPUs (AMD EPYC), summing to 89 s.", "BoltzTraP2, band interpolation and Boltzmann transport (8 atoms, 4 bands, 568 irreducible k-points): 16 s on 4 vCPUs (AMD EPYC).", "Together these used 26 vCPU-minutes."]}}